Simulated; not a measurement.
{"material": "Pm-3m ScPt₃(100) on P4/mmm TiAlN₂(001) [rock salt (100)]", "family": "joints between two conductors", "design": {"substrate": "TiAlN2", "film": "ScPt3", "fit": 1}, "method": "One abrupt interface between two stoichiometric slabs in vacuum, at 0 K, with the film strained to the substrate. Indices are on the axes of each space group's standard setting. Each crystal was relaxed beforehand in r²SCAN+rVV10 in VASP. The learned potential PET-MAD ranked its faces and endings, and with D3 chose the arrangement, and but for magnetic metals and some other magnets set the film's thinning and inner displacements and each slab's far face, which DFT holds as they are. r²SCAN+rVV10 in our DFT code (PAW, 480 eV, dipole correction) relaxed up to 6 Å on each side of the interface, and the same atoms of each slab alone, for up to three pairs of endings. The values are those of the pair with the highest work of separation less the cost of its two cuts, which is the potential's less what the bare slabs gain in DFT.", "check_against_measurements": {"summary": "The works were compared with published values for 30 pairs. The 6 pairs of solid elements, whose values rest on estimated surface energies, were 0.27 J/m² off (root mean square), but the 24 of a metal on a carbide, nitride or boride, mostly measured as liquid drops and then raised by 28% (the median by which the solid metals' calculated surface energies exceed their liquids' measured surface tensions), were 1.3 J/m² too high on average, and their differences hardly beat predicting none (1.15 against 1.26 J/m²). The work functions of 41 faces, nearly all of elements, were 0.31 eV off, and 0.11 eV too low on average. Works between other compounds, and the distance, are unchecked. About a fifth of the library was added after this comparison: most of its magnets, ordered alloys and semimetals, every crystal of over 24 atoms, and those with Pr, Nd or a noble gas.", "properties": {"work of separation": {"bar": "missed, with an error in a change of 1.18 J/m², against a bar of 0.45 and 1.44 for predicting no change", "least_change_taken_as_resolved": "1.45 J/m²"}, "contact potential": {"bar": "missed, with an error in a change of 0.41 eV, against a bar of 0.30 and 0.82 for predicting no change", "least_change_taken_as_resolved": "0.45 eV"}}}, "warnings": ["Under this face, TiAlN₂'s ordered cell has planes with unlike shares of Al and Ti, where a random alloy's are alike. So its bare levels and the values belong to this ordering and ending, and needn't be the alloy's.", "TiAlN₂ is a small ordered cell, which stands for a crystal whose mixed atoms are usually disordered.", "Nothing tests how far the two crystals would react in time, or whether this interface could be grown. Other faces, endings or oxygen contents can give very different values."], "caution": "Some of these results are doubtful; see the notes after them.", "substrate": {"formula": "TiAlN2", "space_group": "P4/mmm", "lattice_lengths_A": [2.923, 2.923, 4.207], "face": "(001)", "cells_in_the_ending": 1, "outer_planes_before_relaxing": "AlN, TiN at 2.1 Å", "on_the_relaxed_bare_face": "each element's outermost atom lies at a depth of 0.0 Å for N, 0.1 Å for Al and 2.2 Å for Ti", "bare_work_function_eV": 2.57}, "film": {"formula": "ScPt3", "space_group": "Pm-3m", "lattice_lengths_A": [3.973, 3.973, 3.973], "face": "(100)", "cells_in_the_ending": 1, "outer_planes_before_relaxing": "Pt₂, ScPt at 2.0 Å", "on_the_relaxed_bare_face": "each element's outermost atom lies at a depth of 0.0 Å for Pt and 1.9 Å for Sc", "note": "The lattice lengths are the unstrained crystal's, and the bare levels the strained film's.", "bare_work_function_eV": 5.26}, "fit": "5 cells of ScPt₃(100) on 9 of TiAlN₂(001), with [02-1] along [100], in 76.9 Å² and 168 atoms; the film is strained by −1.3% and −1.3% in the plane and +1.5% along its normal", "values": {"work_of_separation_J_per_m2": 3.76, "shortest_distance_across_A": 2.43, "contact_potential_eV": 2.69}, "standard_errors": {}, "definitions": {"work_of_separation_J_per_m2": "The energy to part the interface into two relaxed slabs, with the film still strained.", "shortest_distance_across_A": "The shortest distance between an atom of the substrate and one of the film.", "contact_potential_eV": "The film's work function less the substrate's, on the bare faces that join."}, "search": ["the learned potential PET-MAD, with D3's dispersion, relaxed 32 placings of 4 pairs of endings, and has a work of separation of 3.45 J/m² for this one", "TiAlN₂ ends, before relaxing and in one cell of its face, in AlN, TiN at 2.1 Å", "ScPt₃ ends, before relaxing and in one cell of its face, in Pt₂, ScPt at 2.0 Å", "TiAlN₂'s indices are on its ordered cell's axes, and its (001) is the (100) face of its parent rock salt"], "other_endings": ["in the same DFT with TiAlN₂ ending in TiN, AlN at 2.1 Å, which ranks 0.36 J/m² behind: contact potential +3.61 eV and work of separation 3.40 J/m², with a bare work function of 1.64 eV for TiAlN₂ and Pt–Ti nearest across (its joined cell's furthest atom, of Ti, moved 0.38 Å)", "in the same DFT with TiAlN₂ ending in TiN, AlN at 2.1 Å and ScPt₃ ending in ScPt, Pt₂ at 2.0 Å, which ranks 1.12 J/m² behind: contact potential +3.00 eV and work of separation 2.65 J/m², with a bare work function of 1.64 eV for TiAlN₂, a bare work function of 4.65 eV for ScPt₃ and Pt–Ti nearest across (its joined cell's furthest atom, of Ti, moved 0.36 Å)"], "bonding": "shortest distance across 2.43 Å (Pt–Al, the film's atom first); contacts within 1.17 times their covalent radii and 0.7 Å of both atoms' shortest: Pt–Al 26.0 per nm² at 2.43–2.99 Å", "structure": {"cell_A": [[8.77, 0.0, 0.0], [0.0, 8.77, 0.0], [0.0, 0.0, 38.4]], "symbols": "Ti N Al N Ti N Al N Ti N Al N Ti N Al N Ti N Al N Ti N Al N Ti N Al N Ti N Al N Ti N Al N Ti N Al N Ti N Al N Ti N Al N Ti N Al N Ti N Al N Ti N Al N Ti N Al N Ti N Al N Ti N Al N Ti N Al N Ti N Al N Ti N Al N Ti N Al N Ti N Al N Ti N Al N Ti N Al N Ti N Al N Ti N Al N Sc Pt Pt Pt Sc Pt Pt Pt Sc Pt Pt Pt Sc Pt Pt Pt Sc Pt Pt Pt Sc Pt Pt Pt Sc Pt Pt Pt Sc Pt Pt Pt Sc Pt Pt Pt Sc Pt Pt Pt Sc Pt Pt Pt Sc Pt Pt Pt Sc Pt Pt Pt Sc Pt Pt Pt Sc Pt Pt Pt", "substrate_atoms": 108, "positions_from_the_learned_potential_A": [[1.46, 1.46, 7.54], [8.76, 8.77, 7.49], [0.0, 0.0, 9.54], [1.46, 1.46, 9.54], [1.46, 1.46, 11.62], [0.0, 0.0, 11.62], [0.01, 0.04, 13.78], [1.46, 1.46, 13.64], [1.45, 1.46, 16.35], [0.0, 8.76, 15.7], [8.74, 8.56, 18.64], [2.92, 1.43, 17.84], [1.46, 4.38, 7.54], [8.76, 2.92, 7.49], [0.0, 2.92, 9.54], [1.46, 4.39, 9.54], [1.46, 4.39, 11.62], [0.0, 2.92, 11.62], [0.01, 2.89, 13.78], [1.46, 4.39, 13.67], [1.47, 4.38, 15.99], [0.01, 2.94, 15.69], [8.76, 3.22, 18.65], [1.47, 4.22, 17.98], [1.46, 7.31, 7.54], [8.76, 5.85, 7.49], [0.0, 5.85, 9.54], [1.46, 7.31, 9.54], [1.46, 7.31, 11.62], [0.0, 5.85, 11.62], [0.01, 5.85, 13.76], [1.46, 7.3, 13.66], [1.46, 7.32, 16.0], [0.01, 5.85, 15.74], [1.47, 5.84, 19.07], [1.45, 7.47, 17.98], [4.38, 1.46, 7.54], [2.92, 8.77, 7.49], [2.92, 0.0, 9.54], [4.38, 1.46, 9.54], [4.39, 1.46, 11.62], [2.92, 0.0, 11.62], [2.92, 0.04, 13.78], [4.38, 1.46, 13.65], [4.38, 1.45, 16.32], [2.91, 8.75, 15.69], [2.94, 8.47, 18.65], [5.84, 1.46, 17.8], [4.38, 4.38, 7.54], [2.92, 2.92, 7.49], [2.92, 2.92, 9.54], [4.38, 4.39, 9.54], [4.39, 4.39, 11.62], [2.92, 2.92, 11.62], [2.92, 2.89, 13.78], [4.38, 4.39, 13.67], [4.39, 4.37, 15.93], [2.92, 2.93, 15.7], [2.95, 3.13, 18.63], [4.38, 4.2, 17.93], [4.38, 7.31, 7.54], [2.92, 5.85, 7.49], [2.92, 5.85, 9.54], [4.38, 7.31, 9.54], [4.39, 7.31, 11.62], [2.92, 5.85, 11.62], [2.91, 5.85, 13.76], [4.38, 7.3, 13.66], [4.38, 7.32, 15.92], [2.92, 5.84, 15.74], [4.41, 5.85, 18.82], [4.39, 7.48, 17.88], [7.3, 1.46, 7.54], [5.84, 8.77, 7.49], [5.85, 0.0, 9.54], [7.31, 1.46, 9.54], [7.31, 1.46, 11.62], [5.85, 0.0, 11.62], [5.85, 0.04, 13.77], [7.31, 1.46, 13.64], [7.3, 1.47, 16.33], [5.85, 8.76, 15.68], [5.81, 8.52, 18.57], [8.76, 1.49, 17.84], [7.3, 4.38, 7.54], [5.84, 2.92, 7.49], [5.85, 2.92, 9.54], [7.31, 4.39, 9.54], [7.31, 4.39, 11.62], [5.85, 2.92, 11.62], [5.85, 2.88, 13.77], [7.31, 4.39, 13.66], [7.32, 4.38, 15.92], [5.84, 2.94, 15.68], [5.88, 3.18, 18.57], [7.3, 4.22, 17.88], [7.3, 7.31, 7.54], [5.84, 5.85, 7.49], [5.85, 5.85, 9.54], [7.31, 7.31, 9.54], [7.31, 7.31, 11.62], [5.85, 5.85, 11.62], [5.85, 5.85, 13.75], [7.31, 7.31, 13.67], [7.31, 7.33, 15.94], [5.85, 5.85, 15.72], [7.3, 5.85, 18.82], [7.32, 7.5, 17.93], [7.6, 6.7, 30.91], [6.72, 4.07, 30.82], [8.48, 4.95, 28.84], [5.85, 5.83, 28.84], [7.6, 6.7, 26.82], [6.72, 4.07, 26.82], [8.48, 4.94, 24.83], [5.85, 5.83, 24.82], [7.61, 6.72, 22.84], [6.74, 4.1, 22.81], [8.51, 4.99, 20.76], [5.85, 5.83, 20.76], [0.58, 3.2, 30.91], [8.48, 0.57, 30.82], [1.46, 1.44, 28.84], [7.6, 2.32, 28.84], [0.58, 3.19, 26.82], [8.48, 0.57, 26.82], [1.46, 1.44, 24.84], [7.6, 2.32, 24.83], [0.58, 3.16, 22.79], [8.48, 0.59, 22.84], [1.46, 1.44, 20.74], [7.6, 2.35, 20.76], [4.09, 4.95, 30.91], [3.21, 2.32, 30.82], [4.97, 3.2, 28.84], [2.34, 4.07, 28.84], [4.09, 4.95, 26.82], [3.22, 2.32, 26.82], [4.97, 3.19, 24.83], [2.33, 4.07, 24.84], [4.08, 4.93, 22.83], [3.21, 2.29, 22.84], [4.96, 3.15, 20.85], [2.36, 4.05, 20.87], [5.85, 1.44, 30.91], [4.97, 7.58, 30.82], [6.73, 8.46, 28.84], [4.09, 0.57, 28.84], [5.85, 1.44, 26.82], [4.97, 7.58, 26.82], [6.72, 8.46, 24.83], [4.09, 0.56, 24.83], [5.85, 1.44, 22.81], [4.95, 7.56, 22.81], [6.73, 8.51, 20.85], [4.09, 0.54, 20.76], [2.34, 8.46, 30.91], [1.46, 5.83, 30.82], [3.22, 6.7, 28.84], [0.58, 7.58, 28.84], [2.34, 8.46, 26.82], [1.46, 5.83, 26.82], [3.22, 6.71, 24.83], [0.59, 7.59, 24.84], [2.34, 8.49, 22.79], [1.46, 5.83, 22.87], [3.18, 6.66, 20.76], [0.56, 7.6, 20.88]], "relaxed_positions_A": [[1.46, 1.46, 7.54], [8.76, 8.77, 7.49], [0.0, 0.0, 9.54], [1.46, 1.46, 9.54], [1.46, 1.46, 11.62], [0.0, 0.0, 11.62], [0.0, 0.03, 13.83], [1.46, 1.46, 13.65], [1.46, 1.46, 16.38], [0.0, 8.76, 15.73], [8.75, 8.58, 18.72], [2.92, 1.43, 17.87], [1.46, 4.38, 7.54], [8.76, 2.92, 7.49], [0.0, 2.92, 9.54], [1.46, 4.39, 9.54], [1.46, 4.39, 11.62], [0.0, 2.92, 11.62], [0.01, 2.9, 13.82], [1.46, 4.39, 13.67], [1.46, 4.38, 16.11], [0.01, 2.94, 15.72], [8.75, 3.21, 18.73], [1.47, 4.2, 18.02], [1.46, 7.31, 7.54], [8.76, 5.85, 7.49], [0.0, 5.85, 9.54], [1.46, 7.31, 9.54], [1.46, 7.31, 11.62], [0.0, 5.85, 11.62], [0.01, 5.85, 13.8], [1.46, 7.3, 13.67], [1.46, 7.31, 16.11], [0.0, 5.85, 15.76], [1.46, 5.84, 19.15], [1.46, 7.49, 18.02], [4.38, 1.46, 7.54], [2.92, 8.77, 7.49], [2.92, 0.0, 9.54], [4.38, 1.46, 9.54], [4.39, 1.46, 11.62], [2.92, 0.0, 11.62], [2.91, 0.03, 13.82], [4.38, 1.46, 13.65], [4.38, 1.45, 16.36], [2.91, 8.76, 15.72], [2.95, 8.49, 18.73], [5.85, 1.46, 17.82], [4.38, 4.38, 7.54], [2.92, 2.92, 7.49], [2.92, 2.92, 9.54], [4.38, 4.39, 9.54], [4.39, 4.39, 11.62], [2.92, 2.92, 11.62], [2.92, 2.89, 13.83], [4.38, 4.39, 13.67], [4.39, 4.37, 16.05], [2.92, 2.93, 15.73], [2.95, 3.11, 18.71], [4.37, 4.19, 17.97], [4.38, 7.31, 7.54], [2.92, 5.85, 7.49], [2.92, 5.85, 9.54], [4.38, 7.31, 9.54], [4.39, 7.31, 11.62], [2.92, 5.85, 11.62], [2.91, 5.84, 13.8], [4.38, 7.3, 13.67], [4.38, 7.31, 16.03], [2.92, 5.84, 15.76], [4.4, 5.85, 18.89], [4.41, 7.49, 17.92], [7.3, 1.46, 7.54], [5.84, 8.77, 7.49], [5.85, 0.0, 9.54], [7.31, 1.46, 9.54], [7.31, 1.46, 11.62], [5.85, 0.0, 11.62], [5.85, 0.03, 13.81], [7.31, 1.46, 13.65], [7.31, 1.47, 16.36], [5.85, 8.76, 15.7], [5.81, 8.55, 18.65], [8.77, 1.49, 17.87], [7.3, 4.38, 7.54], [5.84, 2.92, 7.49], [5.85, 2.92, 9.54], [7.31, 4.39, 9.54], [7.31, 4.39, 11.62], [5.85, 2.92, 11.62], [5.84, 2.89, 13.81], [7.31, 4.39, 13.67], [7.32, 4.38, 16.03], [5.84, 2.93, 15.7], [5.88, 3.15, 18.66], [7.29, 4.2, 17.92], [7.3, 7.31, 7.54], [5.84, 5.85, 7.49], [5.85, 5.85, 9.54], [7.31, 7.31, 9.54], [7.31, 7.31, 11.62], [5.85, 5.85, 11.62], [5.85, 5.85, 13.79], [7.31, 7.3, 13.67], [7.31, 7.32, 16.05], [5.85, 5.85, 15.74], [7.3, 5.85, 18.9], [7.32, 7.5, 17.97], [7.6, 6.71, 31.01], [6.72, 4.08, 30.91], [8.48, 4.95, 28.94], [5.84, 5.83, 28.94], [7.6, 6.71, 26.92], [6.72, 4.08, 26.91], [8.47, 4.95, 24.92], [5.84, 5.83, 24.91], [7.6, 6.72, 22.9], [6.74, 4.11, 22.89], [8.51, 4.99, 20.83], [5.85, 5.83, 20.84], [0.58, 3.2, 31.01], [8.47, 0.57, 30.91], [1.46, 1.45, 28.94], [7.6, 2.32, 28.94], [0.58, 3.2, 26.92], [8.48, 0.57, 26.91], [1.46, 1.45, 24.92], [7.6, 2.32, 24.91], [0.57, 3.18, 22.87], [8.49, 0.59, 22.9], [1.46, 1.44, 20.79], [7.6, 2.34, 20.81], [4.09, 4.95, 31.01], [3.21, 2.32, 30.91], [4.97, 3.2, 28.94], [2.34, 4.08, 28.94], [4.09, 4.95, 26.92], [3.21, 2.32, 26.91], [4.96, 3.2, 24.9], [2.34, 4.07, 24.92], [4.09, 4.94, 22.9], [3.2, 2.3, 22.9], [4.96, 3.13, 20.93], [2.36, 4.05, 20.95], [5.85, 1.45, 31.01], [4.97, 7.59, 30.91], [6.72, 8.46, 28.94], [4.09, 0.57, 28.94], [5.85, 1.44, 26.92], [4.97, 7.59, 26.91], [6.73, 8.47, 24.9], [4.1, 0.57, 24.91], [5.85, 1.45, 22.91], [4.95, 7.55, 22.89], [6.73, 8.53, 20.93], [4.09, 0.56, 20.82], [2.34, 8.46, 31.01], [1.46, 5.83, 30.91], [3.22, 6.71, 28.94], [0.58, 7.59, 28.94], [2.34, 8.46, 26.92], [1.46, 5.83, 26.91], [3.22, 6.71, 24.92], [0.58, 7.59, 24.92], [2.34, 8.48, 22.87], [1.46, 5.83, 22.95], [3.18, 6.67, 20.84], [0.55, 7.61, 20.95]], "largest_force_eV_per_A": 0.056}, "notes_on_the_results": {"warnings": ["The joined cell has rearranged, moving an atom of Al in TiAlN₂ by 1.9 Å, and another search could end elsewhere.", "The crystals have begun to react or mix, and the values include that. These atoms have lost at least half of their shortest bonds to their own crystal, and are bonded to the other: 3 Al of TiAlN₂ (from N to Pt)."]}, "run_times": ["structure search with the learned potential PET-MAD and D3 (168 atoms): 336 s on 16 vCPUs (Intel Xeon).", "r²SCAN+rVV10 relaxation of a slab in our DFT code, 7 runs (60 to 168 atoms): 33 to 754 s each on 16 vCPUs (AMD EPYC, Intel Xeon).", "r²SCAN+rVV10 single point of a slab in our DFT code, 7 runs (60 to 168 atoms): 24 to 456 s each on 16 vCPUs (AMD EPYC, Intel Xeon)."]}